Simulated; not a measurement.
{"formula": "La5Cu2Ga3Al15", "space_group": "I4mm", "property": "relaxed structure and formation energy", "method": {"name": "r²SCAN", "program": "dft", "known_error": "On alloys and other crystals with few anions or none in our tests, it missed measured formation enthalpies by 0.05 eV per atom and volumes by 1.5% on average. Its competing phases and elements may have used any of our builds. Put on one zero, their energies agreed within 0.13 meV per atom in nine of ten, but about one magnetic run in fifty ended in another state."}, "notes": ["A learned potential took the relaxation's first steps, and DFT finished it. No distortion of lower symmetry was looked for, except any that an order of spins or orbitals brings, so the crystal may be unstable against one.", "The hull is built from a list of measured and predicted phases of these elements, in the same method. Most of those were relaxed by a learned potential and then loosely by DFT, which in a few left the potential's cell as it was.", "In our tests the cohesive energies of 22 transition metals missed by 0.4 eV per atom on average, and a compound carries its elements' errors in proportion.", "The states at the Fermi level are averaged over about 0.1 eV.", "A label such as La1 counts that element's sites, in the structure's order.", "The formation energy is relative to double hcp La, fcc Cu, α-Ga and fcc Al.", "Our list of phases has no other structure of this formula, so none was compared."], "values": {"formation_energy_eV_per_atom": -0.488, "energy_above_hull_meV_per_atom": 7, "cohesive_energy_eV_per_atom": 4.08, "band_gap_eV": 0.0, "states_at_fermi_level_per_eV_per_atom": 0.47, "unenhanced_sommerfeld_coefficient_mJ_per_K2_per_mol_of_atoms": 1.11, "density_g_per_cm3": 4.71, "volume_Å3_per_atom": 20.23, "magnetic_order": "none", "dimensions_of_bonding": 3, "is_polar": true, "nearest_neighbours_Å": {"Cu–Al": 2.43, "Ga–Al": 2.51, "La–Al": 3.2}, "neighbours": {"La1, La3 and La5": "12 Al at 3.27 to 3.56 Å and 4 Ga at 3.28 to 3.30 Å", "La2 and La4": "12 Al at 3.20 to 3.44 Å and 4 Cu at 3.33 to 3.35 Å", "Cu1 and Cu2": "5 Al at 2.43 to 2.49 Å and 4 La at 3.33 to 3.35 Å", "Ga1, Ga2 and Ga3": "5 Al at 2.51 to 2.63 Å and 4 La at 3.28 to 3.30 Å", "Al1 and Al4": "1 Cu at 2.43 Å, 4 Al at 2.69 to 2.71 Å and 4 La at 3.20 to 3.22 Å", "Al2, Al3 and Al5": "1 Ga at 2.51 to 2.55 Å, 4 Al at 2.64 to 2.67 Å and 4 La at 3.27 to 3.30 Å", "Al6": "2 Cu at 2.48 Å, 6 Al (2 at 2.67 and 4 at 3.04 Å) and 4 La (2 at 3.42 and 2 at 3.52 Å) [distorted cuboctahedron]", "Al7": "2 Cu at 2.49 Å, 6 Al (2 at 2.71 and 4 at 3.04 Å) and 4 La (2 at 3.39 and 2 at 3.43 Å) [distorted cuboctahedron]", "Al8, Al9 and Al10": "2 Ga at 2.62 to 2.63 Å, 6 Al (2 at 2.64 to 2.69 and 4 at 3.04 Å) and 4 La at 3.44 to 3.56 Å [distorted cuboctahedron]"}, "lowest_mixture_of_other_formulas": [{"formula": "La2CuGaAl6", "space_group": "P4mm", "share_of_atoms": 0.667, "formation_energy_eV_per_atom": -0.5, "structure_is_by_analogy": true}, {"formula": "LaAl3", "space_group": "P6_3/mmc", "share_of_atoms": 0.16, "formation_energy_eV_per_atom": -0.481, "structure_is_from": "the Materials Project"}, {"formula": "LaCuGa2Al4", "space_group": "P4/mmm", "share_of_atoms": 0.107, "formation_energy_eV_per_atom": -0.448, "structure_is_by_analogy": true}, {"formula": "LaGa2Al2", "space_group": "I4/mmm", "share_of_atoms": 0.067, "formation_energy_eV_per_atom": -0.551, "structure_is_from": "the Materials Project"}], "energy_above_that_mixture_meV_per_atom": 7}, "structure": {"cell": {"a": 4.294, "c": 54.851}, "sites": [["La", "2a", 0, 0, 0], ["La", "2a", 0, 0, 0.196], ["La", "2a", 0, 0, 0.3972], ["La", "2a", 0, 0, 0.5995], ["La", "2a", 0, 0, 0.7951], ["Cu", "2a", 0, 0, 0.0736], ["Cu", "2a", 0, 0, 0.6711], ["Ga", "2a", 0, 0, 0.2724], ["Ga", "2a", 0, 0, 0.4763], ["Ga", "2a", 0, 0, 0.8744], ["Al", "2a", 0, 0, 0.1179], ["Al", "2a", 0, 0, 0.3187], ["Al", "2a", 0, 0, 0.522], ["Al", "2a", 0, 0, 0.7154], ["Al", "2a", 0, 0, 0.9208], ["Al", "4b", 0, 0.5, 0.0509], ["Al", "4b", 0, 0.5, 0.1482], ["Al", "4b", 0, 0.5, 0.2448], ["Al", "4b", 0, 0.5, 0.3467], ["Al", "4b", 0, 0.5, 0.4489]], "relaxed_in": "r²SCAN", "before_relaxation": {"source": "a guess, made by putting other elements into another crystal's structure, and relaxing or resizing it with learned potentials", "space_group": "I4mm", "cell": {"a": 4.312, "c": 53.682}, "sites": [["La", "2a", 0, 0, 0], ["La", "2a", 0, 0, 0.196], ["La", "2a", 0, 0, 0.3978], ["La", "2a", 0, 0, 0.5991], ["La", "2a", 0, 0, 0.7962], ["Cu", "2a", 0, 0, 0.0737], ["Cu", "2a", 0, 0, 0.6717], ["Ga", "2a", 0, 0, 0.2733], ["Ga", "2a", 0, 0, 0.4766], ["Ga", "2a", 0, 0, 0.8753], ["Al", "2a", 0, 0, 0.1188], ["Al", "2a", 0, 0, 0.3201], ["Al", "2a", 0, 0, 0.523], ["Al", "2a", 0, 0, 0.7168], ["Al", "2a", 0, 0, 0.9218], ["Al", "4b", 0, 0.5, 0.0514], ["Al", "4b", 0, 0.5, 0.1489], ["Al", "4b", 0, 0.5, 0.2457], ["Al", "4b", 0, 0.5, 0.3476], ["Al", "4b", 0, 0.5, 0.4492]]}}, "notes_on_the_results": {"notes": ["The relaxed crystal is itself among the listed phases, one built by analogy with a form of La₅Cu₂Au₃Al₁₅.", "No moments survive from a start with parallel spins."]}, "run_times": {"relaxation_and_ground_state": ["The learned potential PET-MAD, first guess at the structure, which DFT may not use (25 atoms): 20 s on 4 vCPUs (AMD EPYC).", "r²SCAN single point, 3 runs (25 atoms): from 16 s (169 k-points) to 26 s (49 k-points, spin-polarised) on 16 vCPUs (AMD EPYC), summing to 61 s.", "r²SCAN single point (25 atoms, 81 k-points, light settings): 23 s on 4 vCPUs (AMD EPYC).", "r²SCAN relaxation (25 atoms, 81 k-points, 6 steps): 21 s on 16 vCPUs (AMD EPYC).", "r²SCAN single point with band energies (25 atoms, 81 k-points, bands at 71 k-points): 36 s on 16 vCPUs (AMD EPYC).", "Together these used 34 vCPU-minutes."]}}